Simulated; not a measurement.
{"formula": "Sr2CoRuO6", "space_group": "C2/m", "property": "lattice thermal conductivity", "of": {"temperature_K": 300}, "method": {"name": "the phonons' Boltzmann equation with three-phonon, four-phonon and isotope scattering but none by spins, and wave-like tunnelling between branches, on forces from r²SCAN+U", "program": "The DFT code, phono3py 4.13 and FourPhonon 1.3, with our own scripts for the force constants", "known_error": "In our test of r²SCAN near 300 K on 44 crystals that are bonded in three dimensions, it lay typically 13% above single crystals' measured values and 50% above polycrystals', and one in ten was off by a factor of 2. None of those was a metal or a magnet, or held hydrogen."}, "notes": ["The crystal is taken as perfectly ordered, and any mixing of its elements on one kind of site, as in a solid solution, would usually lower the conductivity, and greatly if their masses differ widely.", "The conductivity is a mean over directions, for the perfect lattice as it is at 0 K, whether or not that survives to this temperature.", "The force constants were fitted to the forces in 70 randomly displaced supercells, with Born charges found by perturbation theory with PBEsol+U, on the crystal as relaxed in that, with a U of 3.32 eV on Co and 3.5 eV on Ru.", "The forces are those of the antiferromagnetic state that was calculated, at 0 K. Heat that the spins carry is left out, and so is their scattering of phonons. That scattering would lower the lattice's part, above all where the spins are disordered. In our test at 300 K, MnF₂, MnO and MnTe, and NiO and Fe₂O₃ with a U, came out at 0.7 to 1.4 times their measured conductivities, but Cr₂O₃ at 3.4 times.", "The strongest bonds set the cubic forces' share, which says little of a loosely held atom.", "The carriers' medians are weighted by the heat that each mode carries, and that of the free path needn't be the product of the other two. These medians follow whichever modes still carry the heat, so more scattering can raise them.", "Branches are counted from the lowest at each wavevector.", "The phonons' mesh has 882 wavevectors, and a listed mode's share of the heat is that of all its equivalent wavevectors together. The modes nearest Γ also stand for the longer waves that the mesh misses, so their shares, and those of the lowest frequencies, depend on the mesh.", "Tunnelling between branches is in the conductivity, and is left out of the shares of the heat and of the medians.", "An element's sites are numbered in the order in which the structure lists them.", "The heat capacity and the diffusivity too are the vibrations' alone.", "Wavevectors q are in the reciprocal axes of the conventional cell.", "The remaining notes are on the crystal's structure and ground state.", "r²SCAN+U can choose the wrong magnetic order, or give one to a crystal that really has none.", "With a U, an order of the d orbitals can distort a crystal far more than it really does."], "caution": "Some of these results are doubtful; see the notes after them.", "values": {"conductivity_W_per_m_K": 4.3, "conductivity_by_axis_W_per_m_K": {"a": 3.7, "b": 4.4, "c": 4.4}, "principal_conductivities_W_per_m_K": [3.7, 4.4, 4.9], "isotopically_pure_conductivity_W_per_m_K": 4.3, "conductivity_in_100_nm_grains_W_per_m_K": 3.6, "conductivity_by_axis_within_one_100_nm_grain_W_per_m_K": {"a": 3.1, "b": 3.6, "c": 3.7}, "frequency_below_which_heat_is_carried_in_100_nm_grains_cm-1": {"50%": 116, "90%": 294}, "percent_of_heat_by_the_lowest_three_branches_in_100_nm_grains": 47, "lattice_thermal_diffusivity_mm2_per_s": 1.5, "isochoric_heat_capacity_MJ_per_m3_K": 2.81, "heat_carriers": {"median_free_path_nm": 6.6, "median_speed_km_per_s": 2.9, "median_lifetime_ps": 3.2, "percent_of_heat_capacity_that_carries_half_the_heat": 2.8}, "frequency_below_which_heat_is_carried_cm-1": {"50%": 90, "90%": 268}, "percent_of_heat_by_frequency_cm-1": {"0 to 50": 19, "50 to 100": 35, "100 to 150": 9, "150 to 200": 18, "200 to 250": 7, "250 to 300": 4, "300 to 350": 3, "over 350": 5}, "percent_of_heat_by_branch": {"1": 15, "2": 24, "3": 16, "4": 3, "5": 2, "6": 1, "7 to 30": 39}, "modes_that_carry_the_most_heat": [{"branch": 3, "at": "q = (5/63, 0, −1/9)", "equivalent_wavevectors": 2, "frequency_cm-1": 53, "speed_km_per_s": 7.1, "lifetime_ps": 14, "percent_of_heat": 2.5}, {"branch": 2, "at": "q = (0, 1/7, 0)", "equivalent_wavevectors": 2, "frequency_cm-1": 22, "speed_km_per_s": 3.7, "lifetime_ps": 64, "percent_of_heat": 2.5}, {"branch": 3, "at": "q = (0, 1/7, 0)", "equivalent_wavevectors": 2, "frequency_cm-1": 38, "speed_km_per_s": 6.2, "lifetime_ps": 21, "percent_of_heat": 2.4}, {"branch": 3, "at": "q = (1/7, 0, 0)", "equivalent_wavevectors": 2, "frequency_cm-1": 58, "speed_km_per_s": 6.6, "lifetime_ps": 12, "percent_of_heat": 2.2}, {"branch": 3, "at": "q = (2/9, 0, −1/9)", "equivalent_wavevectors": 2, "frequency_cm-1": 60, "speed_km_per_s": 6.2, "lifetime_ps": 11, "percent_of_heat": 1.7}, {"branch": 2, "at": "q = (5/63, 1/7, −1/9)", "equivalent_wavevectors": 4, "frequency_cm-1": 38, "speed_km_per_s": 3.8, "lifetime_ps": 19, "percent_of_heat": 1.7}, {"branch": 2, "at": "q = (1/7, 1/7, 0)", "equivalent_wavevectors": 4, "frequency_cm-1": 39, "speed_km_per_s": 3.6, "lifetime_ps": 16, "percent_of_heat": 1.4}, {"branch": 2, "at": "q = (5/63, 0, −1/9)", "equivalent_wavevectors": 2, "frequency_cm-1": 30, "speed_km_per_s": 4.0, "lifetime_ps": 22, "percent_of_heat": 1.3}], "heat_capacity_weighted_anharmonic_linewidth_percent_of_frequency": 2.7, "cubic_forces_at_classical_thermal_displacements_percent_of_harmonic": 16, "four_phonon_percent_of_heat_carrying_phonons_scattering": 11, "tunnelling_percent_of_conductivity": 11}, "structure": {"cell": {"a": 7.903, "b": 8.01, "c": 5.456, "beta": 136.12}, "sites": [["Sr", "4h", 0, 0.2493, 0.5], ["Co", "2a", 0, 0, 0], ["Ru", "2b", 0, 0.5, 0], ["O", "4g", 0, 0.2575, 0], ["O", "4i", 0.2135, 0, 0.4904], ["O", "4i", 0.2884, 0, 0.0636]], "relaxed_in": "r²SCAN+U (U = 2.3 eV on Co)", "starting_structure": "a calculated one from the Alexandria database"}, "ground_state": {"method": "r²SCAN+U", "program": "dft", "energy_above_hull_meV_per_atom": 0, "magnetic_order": "antiferromagnetic", "kind_of_order_is_decided_in_this_method": false}, "notes_on_the_results": {"notes": ["Those differ slightly, which adds to the error of any difference between the runs, and can by itself fail a check.", "The direction of the lowest principal value lies 7° from a.", "The conductivity would be 13% higher without four-phonon scattering, and 1% lower in the relaxation-time approximation.", "Our own correction for the longest sound waves, which phono3py's mesh samples poorly, gives 9% of the conductivity.", "The grains' walls are taken to scatter every phonon. The conductivity in grains includes 0.46 W/(m K) of tunnelling, which was calculated again with the walls' scattering added to the modes' widths. The values by axis within one grain include tunnelling.", "Tunnelling isn't calculated again for the mean values without four-phonon scattering and with one isotope of each element, but is held at 0.46 W/(m K).", "By the fitted force constants, the lowest optical mode at Γ is 72 cm⁻¹, with 97% of its kinetic energy on O (51% on O1 and 41% on O2); and the lowest mode of the waves that double the cell, at q = (0, 0, 1/2), is 66 cm⁻¹, with 60% of its kinetic energy on O (31% on O3 and 29% on O1) and 40% on Sr. A mode can be low because its atoms are heavy, so these shares needn't show which atom is held most loosely. But a separate calculation by frozen waves gave 55 cm⁻¹ for the lowest optical mode at Γ. So at least one of the two calculations is off there, and the conductivity may be too.", "A separate calculation of its harmonic spectrum, by frozen waves, found no imaginary mode at its own wavevectors.", "The remaining notes are on the crystal's structure and ground state.", "Against the structure on which the magnetic orders were first compared, the lowest one's relaxation strains the crystal by up to 3.3% and shifts atoms by up to 0.18 Å.", "The crystal has moments on Ru, which has no U, and in our tests on such compounds the gap in r²SCAN+U was typically a third of HSE06's.", "The ground state leaves out spin–orbit coupling, which is strong on Ru, and can change or remove the moments, and with them the order and any gap."]}, "run_times": {"this_property": ["Drawing of randomly displaced supercells: 2 s on 4 vCPUs (AMD EPYC).", "r²SCAN+U single point, 73 runs (spin-polarised): from 28 s (60 atoms, 2×2×2 k-mesh) to 2.9 min (100 atoms, 18 k-points) on 16 vCPUs, summing to 84 min.", "r²SCAN+U single point (100 atoms, 6 k-points, spin-polarised): 11 min on 16 vCPUs (AMD EPYC).", "PBEsol+U single point, 4 runs (20 atoms, spin-polarised): from 13 s (24 k-points, light settings) to 23 s (36 k-points) on 4 vCPUs (AMD EPYC), summing to 66 s.", "PBEsol+U single point (20 atoms, 192 k-points, spin-polarised): 22 s on 16 vCPUs (AMD EPYC).", "PBEsol+U search for the lowest filling of the orbitals, 2 runs (20 atoms, 12 k-points, spin-polarised, light settings): 8 to 30 s each on 4 vCPUs (AMD EPYC).", "PBEsol+U relaxation, 2 runs (20 atoms, spin-polarised): 19 s (168 k-points, 2 steps) and 33 s (72 k-points, 7 steps) on 16 vCPUs (AMD EPYC).", "PBEsol+U single point with band energies, 3 runs (20 atoms, 168 k-points, spin-polarised): from 21 s (bands at 30 k-points) to 31 s (bands at 276 k-points) on 16 vCPUs (AMD EPYC), summing to 80 s.", "PBEsol+U DFPT permittivity and Born charges with their ground state (20 atoms, 168 k-points, further k-points of its own for the field's response, spin-polarised): 3.3 min on 16 vCPUs (AMD EPYC).", "phono3py and FourPhonon, phonon Boltzmann transport with three-phonon scattering and randomly sampled four-phonon processes, after a fit of force constants to given forces (10 atoms, 882 three-phonon q-points): 4.0 min on 16 vCPUs (Intel Xeon).", "Together these used 28 vCPU-hours."]}}